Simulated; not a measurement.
{"formula": "ScRuB2", "space_group": "Pnma", "property": "plasma frequency and Fermi velocity", "method": {"name": "r²SCAN", "program": "The DFT code and BoltzTraP2 26.3.1", "known_error": "In our tests on 28 metals, its plasma frequencies missed the measured ones by 13% in the median and were mostly too high, most of all in the magnets Fe and FeSn, at 1.7 and 2.6 times the measured."}, "notes": ["BoltzTraP2 interpolated the bands from 1296 irreducible k-points. The sums over the Fermi surface are at 300 K, without spin–orbit coupling. The plasma frequency is Drude's, unscreened. All electrons are taken to have one mean free path λ, which isn't calculated. Correlations that make electrons heavier are left out."], "values": {"plasma_frequency_eV": 1.98, "rms_fermi_velocity_1e5_m_per_s": 1.84, "resistivity_times_mean_free_path_1e-16_ohm_m2": 25.2, "lowest_plasma_frequency_eV": 1.82, "highest_plasma_frequency_eV": 2.07, "resistivity_times_mean_free_path_along_best_axis_1e-16_ohm_m2": 23.7, "resistivity_times_mean_free_path_along_worst_axis_1e-16_ohm_m2": 28.9}, "structure": {"cell": {"a": 5.646, "b": 5.172, "c": 6.132}, "sites": [["Sc", "4c", 0.0112, 0.25, 0.1705], ["Ru", "4c", 0.1805, 0.25, 0.679], ["B", "8d", 0.1415, 0.582, 0.4668]], "relaxed_in": "r²SCAN", "starting_structure": "a calculated one, made by putting other elements into a structure from the Materials Project or the Crystallography Open Database and relaxing it with the learned potential PET-OMat"}, "ground_state": {"method": "r²SCAN", "program": "dft", "energy_above_hull_meV_per_atom": 22, "magnetic_order": "none"}, "notes_on_the_results": {"notes": ["The plasma frequency is 2.07 eV along b, 2.03 along a and 1.82 along c, with a root mean square of 1.98. On their own k-mesh, these sums have 0.50 states per eV and atom at the Fermi level.", "The resistivity times λ is 23.7 × 10⁻¹⁶ Ω m² along b, 23.8 along a and 28.9 along c, with a harmonic mean of 25.2."]}, "run_times": {"this_property": ["r²SCAN single point with band energies, 7 runs (16 atoms, 240 k-points): from 8 s (bands at 84 k-points) to 28 s (bands at 1,296 k-points) on 16 vCPUs (AMD EPYC), summing to 1.9 min.", "BoltzTraP2, band interpolation and Boltzmann transport, 4 runs (16 atoms, 4 bands): from 2 s (84 irreducible k-points) to 8 s (1,296 irreducible k-points) on 4 vCPUs (Intel Xeon), summing to 15 s.", "Together these used 31 vCPU-minutes."]}}